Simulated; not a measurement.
{"material": "amorphous C₅₉Si₂₃N₁₈ at 2.581 g/cm³", "nominal_atomic_percent": {"C": 59.0, "N": 18.0, "Si": 23.0}, "how_its_cells_were_made": "Learned potentials (NEPs) cooled 6 melts of about 100 atoms (starting temperature 4000 to 4300 K) at 8.8 to 38 K/ps, at the stated density. Of several coolings of each, the amorphous one of lowest energy was annealed by the learned potential PET-MAD. The amorphous ones were 4 from NEP89. VASP, in r²SCAN+rVV10 without spin, then relaxed each glass's atoms at 0 K. Springs hindered gas molecules from forming while it was hot. The density is an input. So fast a quench leaves far more dangling bonds than a real film has, and the composition may really crystallise or unmix.", "cell": "Number 3 of 4. One cell's values scatter about the glass's.", "atoms_in_the_cell": {"C": 59, "N": 18, "Si": 23}, "structure": {"method": "A learned potential's quench, last relaxed in r²SCAN+rVV10 by our DFT code.", "cubic_cell_side_angstrom": 10.111, "positions_angstrom": {"C": [[9.95, 5.33, 7.2], [6.67, 1.62, 4.97], [0.86, 2.77, 7.49], [8.67, 5.09, 0.49], [7.23, 8.29, 5.73], [1.28, 9.95, 2.04], [5.56, 7.97, 8.43], [4.78, 6.65, 0.09], [3.68, 1.3, 9.23], [4.76, 8.07, 9.67], [2.1, 2.26, 0.38], [5.32, 6.27, 2.45], [1.54, 0.98, 9.94], [9.88, 4.68, 1.28], [5.34, 3.64, 4.96], [8.9, 1.97, 5.64], [7.11, 3.04, 9.27], [9.78, 10.07, 3.94], [9.93, 3.77, 6.88], [5.69, 5.88, 3.85], [1.38, 2.88, 1.52], [4.9, 0.82, 8.65], [5.17, 5.83, 9.16], [3.35, 2.54, 9.95], [5.82, 6.61, 8.11], [0.09, 2.01, 5.19], [5.6, 1.08, 4.27], [7.97, 1.04, 5.12], [8.45, 9.96, 4.45], [6.49, 5.97, 7.03], [8.63, 3.12, 6.46], [4.53, 5.92, 1.38], [0.7, 0.24, 0.79], [2.73, 0.27, 9.41], [7.17, 6.7, 5.83], [4.96, 4.92, 4.64], [4.87, 0.01, 7.55], [7.37, 3.65, 6.38], [6.79, 6.51, 4.4], [0.49, 1.12, 4.21], [6.72, 4.59, 7.33], [0.57, 5.73, 1.86], [9.69, 8.22, 2.21], [4.05, 3.85, 10.09], [5.9, 9.04, 7.61], [0.16, 9.29, 2.83], [7.63, 8.7, 4.46], [7.0, 1.65, 9.69], [8.25, 3.7, 9.95], [5.98, 0.72, 9.63], [0.77, 3.11, 5.87], [5.06, 4.39, 9.24], [7.49, 7.48, 3.59], [9.32, 2.85, 0.09], [6.19, 3.88, 8.49], [7.19, 8.95, 6.99], [6.51, 3.02, 5.41], [0.09, 3.39, 1.06], [3.53, 4.83, 1.1]], "N": [[9.88, 6.24, 4.36], [2.86, 4.9, 6.78], [9.51, 0.05, 0.56], [2.3, 7.76, 0.59], [3.17, 2.34, 3.21], [9.33, 0.34, 8.16], [9.81, 8.06, 6.59], [2.32, 4.85, 3.91], [1.74, 10.1, 6.91], [2.27, 7.53, 3.31], [3.38, 1.97, 6.03], [3.72, 9.31, 4.97], [8.04, 6.02, 1.46], [1.21, 5.58, 9.32], [9.11, 7.72, 9.23], [2.26, 7.57, 7.85], [7.11, 8.63, 1.02], [4.41, 9.27, 2.15]], "Si": [[2.67, 3.88, 2.5], [6.82, 7.16, 1.9], [4.22, 2.25, 4.54], [8.78, 1.2, 9.61], [8.82, 8.79, 7.82], [3.41, 0.28, 6.41], [1.24, 6.07, 3.46], [2.38, 3.25, 6.61], [2.68, 8.6, 2.03], [4.89, 9.68, 3.76], [8.84, 8.51, 0.66], [1.36, 8.44, 6.61], [1.92, 6.05, 0.67], [9.6, 5.97, 9.06], [2.77, 7.82, 4.92], [9.24, 6.52, 5.94], [1.66, 1.53, 2.86], [9.05, 6.68, 2.85], [0.8, 1.01, 7.98], [3.33, 5.52, 5.18], [2.94, 8.45, 9.24], [1.72, 5.85, 7.73], [5.61, 9.37, 0.63]]}}, "density": {"method": "It's an input.", "g_per_cm3": 2.58}, "pressure": {"method": "The static pressure at that density, in r²SCAN+rVV10 by our DFT code.", "known_error": "It was within 1.5 GPa of VASP's in 19 films. It depends on the quench, and isn't a prediction of a deposited film's stress.", "gpa": -0.6}, "thermal_conductivity": {"method": "Calculated by the harmonic theory of Allen and Feldman, in r²SCAN+rVV10 without spin, by our plane-wave PAW DFT code. That relaxed the cell's atoms again at its volume, to 0.003 eV/Å, and found its force constants by perturbation theory, at 500 eV and the k-point (¼, ¼, ¼). They were interpolated to 4×4×4 wavevectors. The long-ranged forces of the Born charges are left out in this cell, where the filled and empty levels at that k-point, which may be a defect's, lie within 0.5 eV, and the levels there are smeared by 0.05 eV. A mode's diffusivity sums its couplings to the others by the heat flux, and we gave that sum's delta function a Gaussian's standard deviation of 2.2 meV, which is four spacings of the lower half of the modes. The modes have Bose–Einstein statistics, and the structure is frozen at every temperature. Anharmonicity, the long free paths of sound waves, any electrons' heat and a film's interfaces are left out.", "known_error": "It failed its check, and can read far too low. For 17 films of silicon nitride, silicon and carbon at room temperature, it gave a median 0.7 of the measured value, and 0.4 to 1.0 for eight in ten. It told them apart no better than one constant does. Hydrogenated silicon came out at a third of the measured value, and a bulk diamond-like carbon at under a tenth. Three carbon films read 0.8 to 1.5 at room temperature, and 0.4 to 0.9 at 100 K.", "cautions": ["Some of these results are doubtful; see the notes after them."], "at_300_k_w_per_m_k": 1.36, "along_x_y_and_z_at_300_k_w_per_m_k": [1.31, 1.5, 1.28], "by_temperature_w_per_m_k": {"100 K": 0.445, "150 K": 0.757, "200 K": 1.01, "250 K": 1.21, "300 K": 1.36, "400 K": 1.57, "500 K": 1.7, "600 K": 1.78}, "notes_on_the_results": {"cautions": ["In this cell, halving or doubling the Gaussian changes the value at 100 K by 16%."]}}, "notes_on_the_results": {"remarks": ["2 of the 6 melts ended with crystallites or stacked layers, and are left out."]}, "run_times": ["r²SCAN+rVV10 relaxation, perturbation theory and Allen–Feldman sums in our DFT code (100 atoms): 444 s on 16 vCPUs (AMD EPYC)."]}